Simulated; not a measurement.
{"formula": "Ag2AuGa", "space_group": "P4/mmm", "property": "plasma frequency and Fermi velocity", "method": {"name": "r²SCAN", "program": "The DFT code and BoltzTraP2 26.3.1", "known_error": "In our tests on 28 metals, its plasma frequencies missed the measured ones by 13% in the median and were mostly too high, most of all in the magnets Fe and FeSn, at 1.7 and 2.6 times the measured."}, "notes": ["BoltzTraP2 interpolated the bands from 273 irreducible k-points. The sums over the Fermi surface are at 300 K, without spin–orbit coupling. The plasma frequency is Drude's, unscreened. All electrons are taken to have one mean free path λ, which isn't calculated. Correlations that make electrons heavier are left out."], "structure": {"cell": {"a": 3.975, "c": 4.302}, "sites": [["Ag", "2e", 0, 0.5, 0.5], ["Au", "1a", 0, 0, 0], ["Ga", "1c", 0.5, 0.5, 0]], "relaxed_in": "r²SCAN", "starting_structure": "a calculated one from the Alexandria database"}, "values": {"plasma_frequency_eV": 8.18, "rms_fermi_velocity_1e5_m_per_s": 12.0, "resistivity_times_mean_free_path_1e-16_ohm_m2": 9.06, "lowest_plasma_frequency_eV": 7.73, "highest_plasma_frequency_eV": 8.4, "resistivity_times_mean_free_path_along_best_axis_1e-16_ohm_m2": 8.66, "resistivity_times_mean_free_path_along_worst_axis_1e-16_ohm_m2": 9.98}, "ground_state": {"method": "r²SCAN", "program": "dft", "energy_above_hull_meV_per_atom": 73, "magnetic_order": "none"}, "notes_on_the_results": {"notes": ["The plasma frequency is 8.40 eV in the ab plane and 7.73 along c, with a root mean square of 8.18. On their own k-mesh, these sums have 0.30 states per eV and atom at the Fermi level.", "The resistivity times λ is 8.66 × 10⁻¹⁶ Ω m² in the ab plane and 9.98 along c, with a harmonic mean of 9.06."]}, "run_times": {"this_property": ["r²SCAN single point with band energies, 3 runs (4 atoms, 600 k-points): from 12 s (bands at 273 k-points) to 26 s (bands at 320 k-points) on 4 vCPUs (Intel Xeon), summing to 58 s.", "BoltzTraP2, band interpolation and Boltzmann transport, 2 runs (4 atoms): 8 s (3 bands, 112 irreducible k-points) and 8 s (4 bands, 273 irreducible k-points) on 4 vCPUs (AMD EPYC).", "Together these used 4.9 vCPU-minutes."]}}